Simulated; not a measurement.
{"formula": "Ga3AlP4", "space_group": "I-42m", "property": "point defect", "of": {"defect": "P vacancy"}, "method": {"name": "HSE06 supercell at one k-point, with the atoms held where r²SCAN left them after a search in PBEsol, and corrected for its size", "program": "VASP 6.6.1, with our DFT code for the band gap and the permittivities, and pydefect 0.10.1 for the correction", "known_error": "Seven anion vacancies' levels were 0.5 eV from measured ones on average."}, "notes": ["Only the nearest neighbours are listed, so longer bonds may be left out.", "The remaining notes are on the crystal's structure and ground state.", "The gap in r²SCAN is typically 20 to 30% too narrow, by our tests."], "caution": "Some of these results are doubtful; see the notes after them.", "structure": {"cell": {"a": 5.459, "c": 10.918}, "sites": [["Ga", "2a", 0, 0, 0], ["Ga", "4d", 0, 0.5, 0.25], ["Al", "2b", 0, 0, 0.5], ["P", "8i", 0.2503, 0.2503, 0.375]], "relaxed_in": "r²SCAN", "starting_structure": "a calculated one from the Alexandria database"}, "values": {"host_band_gap_eV": 2.29, "stable_charges": [3, 1, -1, -3], "further_charges_may_be_stable": true, "transition_levels": [{"charges": "+3/+1", "above_valence_band_eV": 0.23, "below_conduction_band_eV": 2.06}, {"charges": "+1/-1", "above_valence_band_eV": 1.35, "below_conduction_band_eV": 0.94}, {"charges": "-1/-3", "above_valence_band_eV": 2.28, "below_conduction_band_eV": 0.01}]}, "ground_state": {"method": "r²SCAN", "program": "our DFT code", "energy_above_hull_meV_per_atom": 3, "magnetic_order": "none"}, "notes_on_the_results": {"notes": ["Charges from +3 to −3 were calculated, in a supercell of 48 atoms whose images lie 10.2 Å apart. There, at one mean-value k-point, away from Γ, VASP relaxed 19 defect structures with PBEsol, and then, with r²SCAN, the best at each charge that the defect held. A relaxation stops, often at its first step in the second functional, once it is predicted to gain under 4 meV more in the first or 8 meV in the second, and that gain is counted. One that runs out of steps may have up to 50 meV left. The size correction (after Kumagai and Oba) uses a static permittivity of 10.9.", "VASP then ran HSE06 on seven of the defect's structures and on the perfect cell, with the atoms held. Those are the states that were stable in r²SCAN or might become so, and the hybrid hasn't tested any other charge. The valence-band top is the perfect cell's highest level, moved by r²SCAN's step from its k-point to the true top, and the gap of 2.3 eV is HSE06's by our DFT code.", "As the Fermi level rises through the gap, the defect's charge goes from +3 to +1, then −1, then −3. (+3/+1) lies 0.23 eV above the valence-band top and 2.06 eV below the conduction-band bottom. It takes more than one electron at once, but there the charge +2 lies 0.06 eV higher, so near that a negative U isn't shown. (+1/−1) lies 1.35 eV above the valence-band top and 0.94 eV below the conduction-band bottom. It takes more than one electron at once, but there the charge 0 lies 0.04 eV higher, so near that a negative U isn't shown. (−1/−3) lies 2.28 eV above the valence-band top and 0.01 eV below the conduction-band bottom. It takes more than one electron at once, but there the charge −2 lies 0.03 eV higher, so near that a negative U isn't shown.", "Counting from the valence-band top, the study from r²SCAN's energies, in the same gap, has (+3/+1) at 0.16 eV; (+1/0) at 1.29 eV; (0/−1) at 1.31 eV; (−1/−2) at 2.17 eV; (−2/−3) at 2.22 eV.", "At a charge of +3, its 3 nearest Ga (at first 2.36 Å away) move about 0.5 Å outwards, and its nearest Al (at first 2.37 Å away) moves about 0.5 Å outwards. At a charge of +1, its 3 nearest Ga (at first 2.36 Å away) move by up to 0.1 Å outwards and 0.2 Å inwards, and its nearest Al (at first 2.37 Å away) moves about 0.1 Å inwards. At a charge of −1, its 3 nearest Ga (at first 2.36 Å away) move about 0.3 Å inwards, and its nearest Al (at first 2.37 Å away) moves about 0.3 Å inwards. At a charge of −3, one Al atom nearby moves 1.1 Å towards the site, and then has 3 Ga at 2.65 Å and 3 P at 2.67 to 2.71 Å.", "That near the valence-band top, and at so high a charge, (+3/+1) may not lie in the gap at all, given the error of the correction for the cell's size. That near the conduction-band bottom, and at so high a charge, (−1/−3) may not lie in the gap at all, given the error of the correction for the cell's size."]}, "run_times": {"this_property": ["Our DFT code, r²SCAN single point (8 atoms, 75 k-points): 3 s on 4 vCPUs (AMD EPYC 9R45).", "Our DFT code, HSE06 single point with band energies (8 atoms, 75 k-points, bands at 3 k-points): 34 s on 16 vCPUs (AMD EPYC).", "Our DFT code, r²SCAN single point with band energies (8 atoms, 147 k-points, bands at 4 k-points): 13 s on 4 vCPUs (Intel Xeon Platinum 8259CL).", "Our DFT code, r²SCAN DFPT Γ-point phonons, permittivity and Born charges with their ground state (8 atoms, 5×5×5 k-mesh, further k-points of its own for the field's response): 97 s on 4 vCPUs (Intel Xeon Platinum 8259CL).", "pydefect, finite-size charge corrections, 28 runs: 1 to 3 s each on 4 vCPUs, summing to 57 s.", "Its runs, timed or not, include those on the perfect crystal, and the semilocal search for the defect's structures."]}}